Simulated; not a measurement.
{"formula": "Cu2HgSiTe2Se2", "space_group": "C2", "property": "point defect", "of": {"defect": "Hg vacancy"}, "method": {"name": "DD-RSH-CAM supercell at one k-point, with the atoms held where r²SCAN+rVV10 left them after a search in PBEsol, and corrected for its size", "program": "VASP 6.6.1, with our DFT code for the band gap and the permittivities, and pydefect 0.10.1 for the correction"}, "notes": ["Those differ slightly, which adds to the error of any difference between the runs, and can by itself fail a check.", "VASP then ran DD-RSH-CAM on four of the defect's structures and on the perfect cell, with the atoms held. Those are the states that were stable in r²SCAN or might become so, and the hybrid hasn't tested any other charge. The valence-band top is the perfect cell's highest level, moved by r²SCAN's step from its k-point to the true top, and the gap of 1.1 eV is DD-RSH-CAM's by our DFT code. These values leave out spin–orbit coupling, which narrows the ground state's gap by 0.06 eV. DD-RSH-CAM's share of exact exchange falls from 100% at short range to 8% at long range, which is the inverse of the crystal's electronic permittivity, and is half way between at 0.4 Å. In our tests DD-RSH-CAM gives Cu₂O its measured gap, but makes those of CuCl, CuBr and CuI 0.5 to 0.8 eV too wide.", "At a charge of 0 or above, the vacancy's holes can bond the anions around it in many ways. So further starting structures brought those anions together, or moved one towards the empty site. The most promising new structures, if any, were also relaxed in r²SCAN+rVV10, and count where it finds them clearly lower. A still lower one isn't ruled out.", "The remaining notes are on the crystal's structure and ground state.", "r²SCAN+rVV10 puts Cu's and Ag's filled d levels too high, so such a compound's gap is typically 0.6 to 1.1 eV too narrow, and can close."], "caution": "Some of these results are doubtful; see the notes after them.", "structure": {"cell": {"a": 12.661, "b": 5.932, "c": 5.909, "beta": 116.7}, "sites": [["Cu", "4c", 0.2499, 0, 0.2774], ["Hg", "2a", 0, 0.507, 0], ["Si", "2b", 0, 0.0332, 0.5], ["Te", "4c", 0.1391, 0.7859, 0.8607], ["Se", "4c", 0.1297, 0.2366, 0.4011]], "relaxed_in": "r²SCAN+rVV10", "starting_structure": "a calculated one from the Open Quantum Materials Database"}, "values": {"host_band_gap_eV": 1.09, "stable_charges": [0, -1, -2], "transition_levels": [{"charges": "0/-1", "above_valence_band_eV": null, "below_conduction_band_eV": null}, {"charges": "-1/-2", "above_valence_band_eV": null, "below_conduction_band_eV": null}]}, "ground_state": {"method": "r²SCAN+rVV10", "program": "our DFT code", "energy_above_hull_meV_per_atom": 31, "magnetic_order": "none"}, "notes_on_the_results": {"notes": ["Charges from +2 to −2 were calculated, in a supercell of 48 atoms whose images lie 11.0 Å apart. There, at one mean-value k-point, away from Γ, VASP relaxed 18 defect structures with PBEsol, and then, with r²SCAN+rVV10, the best at each charge that the defect held. A relaxation stops, often at its first step in the second functional, once it is predicted to gain under 4 meV more in the first or 8 meV in the second, and that gain is counted. One that runs out of steps may have up to 50 meV left. The size correction (after Kumagai and Oba) uses a static permittivity of 12.4 to 15.8 by axis, from our DFT code's perturbation theory with r²SCAN. That functional gives this crystal a direct gap of only 0.25 eV, so the permittivity is a rough one, from a coarse k-mesh that avoids the points of high symmetry.", "A carrier is widely spread in the hybrid. In so small a cell its exchange with itself and the size correction then make its level too deep, so that isn't settled. In our tests such acceptors came out 0.15 to 0.35 eV deeper than measured.", "As the Fermi level rises through the gap, the defect's charge goes from 0 to −1, then −2. (0/−1) isn't settled, and came out 0.05 eV above the valence-band top and 1.05 eV below the conduction-band bottom. (−1/−2) isn't settled, and came out 0.44 eV above the valence-band top and 0.66 eV below the conduction-band bottom. No positive state was found to be stable in the gap.", "Counting from the valence-band top, the study from r²SCAN+rVV10's energies, in HSE06's gap of 0.8 eV, has (0/−1) not settled; (−1/−2) at 0.12 eV. That puts (−1/−2) 0.71 eV below HSE06's conduction-band bottom.", "At a charge of −2, its 2 nearest Se (at first 2.72 Å away) move about 0.2 Å inwards, and its 2 nearest Te (at first 2.80 Å away) move about 0.3 Å inwards. At a charge of −1, with one unpaired electron and 48% of the atoms' spin on two Te, its 2 nearest Se (at first 2.72 Å away) move about 0.2 Å inwards, and its 2 nearest Te (at first 2.80 Å away) move about 0.35 Å inwards. At a charge of 0, its 2 nearest Se (at first 2.72 Å away) move about 0.2 Å inwards, and its 2 nearest Te (at first 2.80 Å away) move about 0.4 Å inwards.", "At a charge of 0 and −1 a carrier has a wide orbital, which in so small a cell gains up to 0.14 eV too much by exchange with itself, so it may be bound that much less."], "on_the_method": {"known_error": "This sort of defect wasn't checked systematically, but donors' levels deeper than 0.1 eV were 0.4 eV from measured ones on average, and anion vacancies' 0.2 eV."}}, "run_times": {"this_property": ["Our DFT code, r²SCAN DFPT permittivity and Born charges with their ground state (8 atoms, 200 k-points, 9×9×9 k-mesh for the density and further k-points of its own for the field's response): 2.8 min on 16 vCPUs (AMD EPYC).", "Our DFT code, RPA@r²SCAN dielectric matrix at one q-point with its ground state (8 atoms, 4 k-points, 827 empty bands, 150 eV screening cutoff): 37 s on 16 vCPUs (AMD EPYC).", "Our DFT code, DD-RSH-CAM single point (8 atoms, 75 k-points): 2.2 min on 16 vCPUs (AMD EPYC).", "Our DFT code, DD-RSH-CAM's screened stand-in single point with band energies (8 atoms, 75 k-points, bands at 1 k-point): 2.5 min on 16 vCPUs (AMD EPYC).", "Our DFT code, r²SCAN single point, 2 runs (8 atoms): 9 s (48 k-points) and 23 s (200 k-points) on 4 vCPUs (AMD EPYC).", "Our DFT code, r²SCAN single point with band energies (8 atoms, 135 k-points, bands at 172 k-points): 20 s on 16 vCPUs (AMD EPYC).", "Our DFT code, r²SCAN single point with band energies (8 atoms, 135 k-points, bands at 5 k-points): 14 s on 4 vCPUs (AMD EPYC).", "Our DFT code, HSE06 single point with band energies, 2 runs (8 atoms, 75 k-points): 95 s (bands at 1 k-point) and 2.4 min (bands at 5 k-points) on 16 vCPUs (AMD EPYC).", "Our DFT code, HSE06 single point (8 atoms, 75 k-points): 59 s on 16 vCPUs (AMD EPYC).", "Our DFT code, r²SCAN single point with band energies (8 atoms, 5×5×5 k-mesh, bands at 4 k-points): 13 s on 4 vCPUs (AMD EPYC 9R45).", "Our DFT code, r²SCAN DFPT permittivity and Born charges with their ground state (8 atoms, 50 k-points): 7.2 min on 4 vCPUs (AMD EPYC 9R45).", "Our DFT code, r²SCAN DFPT Γ-point phonons with their ground state (8 atoms, 50 k-points): 57 min on 4 vCPUs (Intel Xeon 6975P-C).", "pydefect, finite-size charge corrections, 14 runs: 2 s each on 4 vCPUs, summing to 28 s.", "Its runs, timed or not, include those on the perfect crystal, and the semilocal search for the defect's structures."]}}